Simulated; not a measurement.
{"property": "core-level binding energies and their shifts (XPS)", "surface": "bare CoSi₂(111), ending in a Si–Co–Si trilayer", "species": "XeF2 (xenon difluoride), after a reaction on the surface. It is split into Xe (with no bond to the surface) and 2 × F (bonded to the surface's Si). Within the adsorbate 2 Xe–F bonds opened.", "structure_from": "r²SCAN+rVV10 in our DFT code relaxed it, after a search with a learned potential. That search was for the whole adsorbate and met this product on the way, so other products may lie lower, and the barrier to it wasn't calculated. In that functional it lies at -6.95 eV from the clean slab and the free adsorbate.", "series": ["Core levels of the products of the adsorption of fluorinating gases on bare CoSi₂(111), ending in a Si–Co–Si trilayer, changing the gas", "Core levels of the products of the adsorption of XeF2 on bare silicides and aluminides, changing the compound"], "slab": "The slab was cut from the bulk crystal, with 3 Si–Co–Si trilayers. The lowest is held at the bulk's places. Here its cell has 54 Si, 27 Co, Xe and 2 F in all, on 1.10 nm², which makes 0.91 of the added species per nm².", "definition": "A binding energy is the energy that takes one electron out of that atom's core shell, with the other electrons relaxed and the nuclei held, as in the main line of an X-ray photoelectron spectrum (XPS). It counts from the Fermi level. For a shift from a gas, the clean face's work function is added. A shift is this line less the other, so that a positive one is a higher binding energy. Its initial-state part is the change in the depth of the shell's Kohn–Sham level without a hole, and its final-state part is the rest, which is negative where the hole is better screened. Satellites, multiplets and vibrations are left out.", "method": "Plane-wave PAW DFT in VASP 6.6.1, in r²SCAN, RPBE and PBEsol, all on that one structure, with a cutoff of 450 eV, real-space projectors, Gaussian smearing of 0.15 eV, a shifted 3×3 mesh, and the Coulomb kernel cut off across the vacuum. The PAW files are Si_GW, Co, Xe_GW and F. Each energy is the difference of two self-consistent total energies, with and without the hole (ΔSCF). The hole is spherical and has no spin, and the rest of the core is frozen. The runs have no spin. The electron goes to the Fermi level. Our own classical correction, for a charge and its mirror image with the calculated dipole, takes out the repulsion of the hole's periodic images. Charges are Bader's, from critic2, and count the hole's own. They're only a rough guide to a shift, since a hole makes its atom's basin swell, and the border between two atoms of one element moves easily. So a species' gain of Bader electrons overstates what the hole draws from the slab, most of all where its atom is bonded to the surface. A bond here is a distance within about 0.4 Å of the sum of two covalent radii.", "scale": "The calculation gives only differences, so each functional is made to match one measured line of each element, which no shift depends on: F 1s at 694.31 eV in HF gas (as given by Beach, 1985); Xe 3d5/2 at 676.7 eV in Xe gas (as given by Schippers et al., 2014); Si 2p3/2 at 107.1 eV in SiH4 gas (our estimate from the 107.3 eV that Ozaki et al., 2016 give for Si 2p, which we take for the doublet's centre); Co 2p3/2 at 778.06 eV from the Fermi level in CoTe₂ (as given by Shelke et al., 2025).", "known_errors": "Our lab check was on faces of metals, clean and with atoms or small molecules. r²SCAN missed 19 measured shifts of the substrate's own top atoms by 0.07 eV on average, or 20% of their mean size (RPBE by 0.06 eV and PBEsol by 0.06 eV), and by 0.1 at most, and had the right sign in 15 of the 15 of 0.2 eV or more. It missed 34 binding energies by 0.20 eV on average, or 0.05% (RPBE by 0.26 eV and PBEsol by 0.27 eV), and by 0.7 at most. In a change of those from one species or surface to another it missed by 0.29 eV, or 23% of the changes' mean size. That met our own marks. It had no case like this one, with such a species on this sort of substrate, so these values' errors may be larger. The scale of Co is set in a metallic crystal, and carries over to other materials less well. On such scales r²SCAN's binding energies of gases were off from measurements by -0.1 to +0.1 eV for Sn, -1.2 to -0.3 eV for Ti, -1.1 to -0.3 eV for Cr, +0.3 to +0.4 eV for Fe and +0.2 to +0.9 eV for Co (at most 0.3%), and no other element was tested. A distance between such a line and another element's has that error too, and shifts between like compounds should be surer. On the molecules by which we chose the PAW files, r²SCAN's shifts differed on average from those of all-electron PySCF, whose whole core relaxes, by 0.03 eV for F (3%; 8 molecules; 0.01 eV in the final-state part alone), 0.04 eV for Xe (1%; 2 molecules; 0.05 eV in the final-state part alone), 0.18 eV for Si (7%; 6 molecules; 0.11 eV in the final-state part alone) and 0.04 eV for Co (5%; 2 molecules; 0.17 eV in the final-state part alone). In tests on Al, Cu or Ru, a line moved by 0.02 eV on average and 0.07 at most with the holes twice as far apart, at the same coverage (6 holes, in PBEsol); by 0.01 eV on average and 0.02 at most with a finer k-mesh (6 holes, in PBEsol); by 0.04 eV on average and 0.14 at most with a cutoff of 600 eV and exact projectors (6 holes, in r²SCAN). At the top of a tall species the holes' distance moved one by 0.11 eV. No thicker slab of a metal was tested. No shift of a surface species from a free molecule was checked against measurements, and such a one also has the error of the face's vacuum level. The lines are for this coverage, and include the field of the species in the other cells. In three PBEsol tests outside metals, a quarter of the coverage moved a line by 0.14 to 0.37 eV, or 14 to 27% of the species' change to the vacuum level. A line also depends on its structure: bonds 0.02 Å shorter moved one molecule's Hf 4f by 0.22 eV.", "substrate": {"about": "Its own lines are of a hole in a supercell of 81 atoms of the bulk crystal, at the slab's calculated lattice. The scales' crystals have lattices of their own, so even a pure metal's line can differ a little from the one that sets its scale.", "binding_energy_eV": {"Co 2p3/2": {"r²SCAN": 778.54, "RPBE": 778.61, "PBEsol": 778.59}, "Si 2p3/2": {"r²SCAN": 99.39, "RPBE": 99.5, "PBEsol": 99.58}}, "clean_face's_work_function_eV": {"r²SCAN": 5.29, "RPBE": 5.06, "PBEsol": 5.2}, "work_function_with_the_species_in_r²SCAN_eV": 5.44}, "lines": [{"line": "F 1s", "atom": "F1", "which_is": "F, bonded to Si of the surface", "atoms_like_it_with_itself": 2, "bond_lengths_ang": {"surface Si": [1.61]}, "height_over_the_clean_face's_outermost_heavy_atom_ang": 1.5, "binding_energy_eV": {"r²SCAN": 684.61, "RPBE": 684.61, "PBEsol": 684.66}, "shifts": [{"from": "free XeF2's F bonded to Xe", "eV": {"r²SCAN": -1.44, "RPBE": -1.61, "PBEsol": -1.6}, "initial-state_part_in_r²SCAN_eV": 0.49, "final-state_part_in_r²SCAN_eV": -1.93}], "in_r²SCAN": {"bader_charge_without_and_with_the_hole_e": [-0.85, -0.08], "species'_gain_of_bader_electrons_with_the_hole": 0.26, "correction_for_the_hole's_images_already_included_eV": -0.02}}, {"line": "Xe 3d5/2", "atom": "Xe2", "which_is": "Xe (which has no bond to the surface)", "atoms_like_it_with_itself": 1, "height_over_the_clean_face's_outermost_heavy_atom_ang": 3.5, "binding_energy_eV": {"r²SCAN": 669.67, "RPBE": 669.82, "PBEsol": 669.7}, "shifts": [{"from": "free XeF2's Xe bonded to 2 F", "eV": {"r²SCAN": -4.65, "RPBE": -4.59, "PBEsol": -4.58}, "initial-state_part_in_r²SCAN_eV": -3.13, "final-state_part_in_r²SCAN_eV": -1.52}], "in_r²SCAN": {"bader_charge_without_and_with_the_hole_e": [0.02, 0.91], "species'_gain_of_bader_electrons_with_the_hole": 0.18, "correction_for_the_hole's_images_already_included_eV": -0.36}}, {"line": "Si 2p3/2", "atom": "Si3", "which_is": "surface Si bonded to 3 Co and 3 Si, and to F of the species", "atoms_like_it_with_itself": 2, "bond_lengths_ang": {"Co": [2.29, 2.32, 2.32], "Si": [2.53, 2.57, 2.57], "species F": [1.61]}, "height_over_the_clean_face's_outermost_heavy_atom_ang": -0.1, "binding_energy_eV": {"r²SCAN": 99.78, "RPBE": 99.84, "PBEsol": 99.91}, "shifts": [{"from": "the substrate's own line", "eV": {"r²SCAN": 0.39, "RPBE": 0.34, "PBEsol": 0.33}, "initial-state_part_in_r²SCAN_eV": 0.25, "final-state_part_in_r²SCAN_eV": 0.14}], "in_r²SCAN": {"bader_charge_without_and_with_the_hole_e": [1.18, 0.4], "correction_for_the_hole's_images_already_included_eV": 0.0}}], "agreement_of_the_functionals": {"shifts_whose_sign_they_agree_on": 3, "shifts_whose_sign_they_disagree_on": 0, "their_mean_span": "0.10 eV, or 5% of the shifts' mean size"}, "clean_face's_top_atoms'_binding_energies_in_r²SCAN_eV": ["Si bonded to 3 Co and 3 Si, 0.0 Å deep: 98.54", "Si bonded to 4 Co and 3 Si, 1.4 Å deep: 99.23", "Si bonded to 4 Co, 2.9 Å deep: 99.33"], "structure": {"about": "In Å, with z along the outward normal. The atoms with lines are numbered, and the rest of the species and the slab's nearest atoms follow.", "cell_ang": [[11.259, 0.0, 0.0], [-5.629, 9.75, 0.0], [0.0, 0.0, 22.0]], "atoms": ["F1 0.00 0.00 0.00", "Xe2 -1.80 -2.53 1.97", "Si3 0.10 -0.02 -1.60", "F -3.56 0.00 0.00", "Si -3.65 -0.02 -1.61", "Co 2.00 1.06 -2.29", "Co 0.11 -2.23 -2.31", "Co -1.78 1.07 -2.43", "Si -1.77 -1.14 -2.89", "Si 2.00 -1.13 -2.94", "Si 0.14 2.16 -2.97", "Co -3.66 -2.23 -2.31", "Co -5.55 1.06 -2.30"]}, "run_times": ["the ground state of a slab in VASP, in PBEsol and then RPBE and then r²SCAN (84 atoms): 1,419 s on 16 vCPUs (AMD EPYC).", "a core hole of a slab in VASP, in PBEsol and then RPBE and then r²SCAN, 3 runs (84 atoms): 1,358 to 2,036 s each on 16 vCPUs (AMD EPYC, Intel Xeon)."]}